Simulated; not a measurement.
{"formula": "Sr6Cu2N", "space_group": "P2_1/c", "property": "relaxed structure and formation energy", "method": {"name": "r²SCAN", "program": "dft", "known_error": "On alloys and other crystals with few anions or none in our tests, it missed measured formation enthalpies by 0.05 eV per atom and volumes by 1.5% on average. Its competing phases and elements may have used any of our builds. Put on one zero, their energies agreed within 0.13 meV per atom in nine of ten, but about one magnetic run in fifty ended in another state."}, "notes": ["A learned potential took the relaxation's first steps, and DFT finished it. No distortion of lower symmetry was looked for, except any that an order of spins or orbitals brings, so the crystal may be unstable against one.", "The hull is built from a list of measured and predicted phases of these elements, in the same method. Most of those were relaxed by a learned potential and then loosely by DFT, which in a few left the potential's cell as it was.", "In our tests the cohesive energies of 22 transition metals missed by 0.4 eV per atom on average, and a compound carries its elements' errors in proportion.", "The states at the Fermi level are averaged over about 0.1 eV.", "A label such as Sr1 counts that element's sites, in the structure's order.", "The formation energy is relative to fcc Sr (ferromagnetic in r²SCAN, unlike the real metal; the moments lower that metal by about 8 meV per Sr atom), fcc Cu and N₂ molecules.", "Our list of phases has no other structure of this formula, so none was compared."], "values": {"formation_energy_eV_per_atom": -0.194, "energy_above_hull_meV_per_atom": 68, "cohesive_energy_eV_per_atom": 2.79, "band_gap_eV": 0.0, "states_at_fermi_level_per_eV_per_atom": 0.56, "unenhanced_sommerfeld_coefficient_mJ_per_K2_per_mol_of_atoms": 1.31, "density_g_per_cm3": 3.65, "volume_Å3_per_atom": 33.72, "magnetic_order": "none", "dimensions_of_bonding": 3, "is_polar": false, "nearest_neighbours_Å": {"Sr–N": 2.59, "Sr–Cu": 3.14}, "neighbours": {"Sr1": "1 N at 2.59 Å and 2 Cu at 3.14 and 3.21 Å", "Sr2": "1 N at 2.65 Å, 3 Cu (1 at 3.30, 1 at 3.35 and 1 at 3.69 Å) and 4 Sr at 3.67 to 3.76 Å", "Sr3": "1 N at 2.60 Å, 3 Cu (1 at 3.14, 1 at 3.33 and 1 at 3.65 Å) and 4 Sr at 3.66 to 3.76 Å", "Cu": "8 Sr at 3.14 to 3.69 Å", "N": "6 Sr (2 at 2.59, 2 at 2.60 and 2 at 2.65 Å) [NSr₆ octahedron]"}, "lowest_mixture_of_other_formulas": [{"formula": "SrCu", "space_group": "P6_3/mmc", "share_of_atoms": 0.444, "formation_energy_eV_per_atom": -0.076, "structure_is_from": "the Materials Project"}, {"formula": "Sr2N", "space_group": "R-3m", "share_of_atoms": 0.333, "formation_energy_eV_per_atom": -0.683, "structure_is_from": "the Materials Project"}, {"formula": "Sr", "share_of_atoms": 0.222}], "energy_above_that_mixture_meV_per_atom": 68}, "structure": {"cell": {"a": 7.268, "b": 7.983, "c": 12.63, "beta": 124.07}, "sites": [["Sr", "4e", 0.1098, 0.036, 0.2323], ["Sr", "4e", 0.2151, 0.7106, 0.0601], ["Sr", "4e", 0.3552, 0.1633, 0.0585], ["Cu", "4e", 0.2908, 0.1002, 0.753], ["N", "2a", 0, 0, 0]], "relaxed_in": "r²SCAN", "before_relaxation": {"source": "a guess, made by putting other elements into a known structure and scaling its cell", "space_group": "P2_1/c", "cell": {"a": 7.253, "b": 8.048, "c": 12.457, "beta": 123.91}, "sites": [["Sr", "4e", 0.1147, 0.0328, 0.2349], ["Sr", "4e", 0.2124, 0.7103, 0.0583], ["Sr", "4e", 0.3538, 0.1625, 0.0559], ["Cu", "4e", 0.2914, 0.103, 0.7525], ["N", "2a", 0, 0, 0]]}}, "notes_on_the_results": {"notes": ["No moments survive from a start with parallel spins."]}, "run_times": {"relaxation_and_ground_state": ["The learned potential PET-MAD, first guess at the structure, which DFT may not use (18 atoms): 18 s on 4 vCPUs (AMD EPYC).", "r²SCAN single point, 4 runs (18 atoms): from 4 s (60 k-points, light settings) to 74 s (60 k-points, spin-polarised, light settings) on 16 vCPUs, summing to 2.4 min.", "r²SCAN relaxation (18 atoms, 72 k-points, 4 steps): 21 s on 16 vCPUs (Intel Xeon).", "r²SCAN single point with band energies (18 atoms, 72 k-points, bands at 144 k-points): 49 s on 16 vCPUs (Intel Xeon).", "Together these used 58 vCPU-minutes."]}}